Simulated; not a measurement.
{"formula": "InSn2Bi", "space_group": "I4/mmm", "property": "plasma frequency and Fermi velocity", "method": {"name": "r²SCAN+rVV10", "program": "The DFT code and BoltzTraP2 26.3.1", "known_error": "In our tests on 28 metals, its plasma frequencies missed the measured ones by 13% in the median and were mostly too high, most of all in the magnets Fe and FeSn, at 1.7 and 2.6 times the measured."}, "notes": ["BoltzTraP2 interpolated the bands from 3503 irreducible k-points. The sums over the Fermi surface are at 300 K, without spin–orbit coupling. The plasma frequency is Drude's, unscreened. All electrons are taken to have one mean free path λ, which isn't calculated. Correlations that make electrons heavier are left out."], "caution": "The crystal's structure or ground state is in some doubt; see the notes after the results.", "values": {"plasma_frequency_eV": 8.9, "rms_fermi_velocity_1e5_m_per_s": 12.9, "resistivity_times_mean_free_path_1e-16_ohm_m2": 8.36, "lowest_plasma_frequency_eV": 8.57, "highest_plasma_frequency_eV": 9.06, "resistivity_times_mean_free_path_along_best_axis_1e-16_ohm_m2": 8.23, "resistivity_times_mean_free_path_along_worst_axis_1e-16_ohm_m2": 8.64}, "structure": {"cell": {"a": 6.174, "c": 6.148}, "sites": [["In", "2a", 0, 0, 0], ["Sn", "4c", 0, 0.5, 0], ["Bi", "2b", 0, 0, 0.5]], "relaxed_in": "r²SCAN+rVV10", "starting_structure": "a calculated one from the Alexandria database"}, "ground_state": {"method": "r²SCAN+rVV10", "program": "dft", "energy_above_hull_meV_per_atom": 107, "magnetic_order": "none"}, "notes_on_the_results": {"notes": ["The plasma frequency is 9.06 eV in the ab plane and 8.57 along c, with a root mean square of 8.90. On their own k-mesh, these sums have 0.54 states per eV and atom at the Fermi level.", "The resistivity times λ is 8.23 × 10⁻¹⁶ Ω m² in the ab plane and 8.64 along c, with a harmonic mean of 8.36.", "The remaining notes are on the crystal's structure and ground state.", "The crystal's relaxation began in space group Cm with 4 atoms in the primitive cell, and ended within 0.03 Å of the higher symmetry of space group I4/mmm.", "Started from a learned potential's guess instead, DFT relaxes the crystal into another form, with space group Cm and 28.47 Å³ per atom, which is 31 meV per atom lower, and which the energy above the hull doesn't count."]}, "run_times": {"this_property": ["r²SCAN+rVV10 single point with band energies, 8 runs (4 atoms, 448 k-points): from 7 s (bands at 205 k-points) to 19 s (bands at 1,752 k-points) on 16 vCPUs, summing to 96 s.", "BoltzTraP2, band interpolation and Boltzmann transport, 3 runs (4 atoms, 6 bands): from 11 s (205 irreducible k-points) to 15 s (1,305 irreducible k-points) on 4 vCPUs (AMD EPYC), summing to 38 s.", "BoltzTraP2, band interpolation and Boltzmann transport (4 atoms, 6 bands, 3,503 irreducible k-points): 40 s on 32 vCPUs (AMD EPYC).", "Together these used 49 vCPU-minutes."]}}